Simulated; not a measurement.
{"conductor": "AuAl2 (fluorite)", "space_group": "Fm-3m (225)", "shape": "a free-standing wire along [110]", "atoms_in_the_bare_cut's_repeat": "Al16Au9", "nominal_diameter_nm_at_r²SCAN's_lattice": 1.16, "series": ["The wires of AuAl2 (fluorite) along [110]", "Conductors' bare wires of about 1.25 nm in diameter"], "about": "The ballistic conductance counts the channels that are open along the current, with the atoms at rest. It's the most that this perfect periodic structure could pass, with ideal contacts, and isn't a resistivity: a real line conducts far less once it's longer than a mean free path, and roughness can scatter its surface's states most.", "method": "Plane-wave PAW DFT in VASP, in r²SCAN, PBEsol, RPBE and PBEsol+SOC, at 450 eV, with the datasets Al and Au, about 11 Å of vacuum and no dipole correction. The structure is r²SCAN's, and in PBEsol and RPBE it's scaled evenly to that method's own bulk volume, without being relaxed again. PBEsol+SOC adds spin–orbit coupling to PBEsol's converged potential, without further self-consistency. The self-consistent run, which gives the work function, has a Gaussian smearing of 0.06 eV, and k-points that span 60 Å or more. In its fixed potential we took the bands and their slopes at 45 k-points in r²SCAN, on a mesh that is 3 times as fine near the Fermi level. Our own script then continued each level linearly across its cell of that mesh, found the chemical potential at 300 K, and averaged the number of open channels over the electrons' energies. The bulk's values are calculated likewise, along the same direction. The nominal diameter and cross-section are those of a cylinder that holds the conductor's atoms at the bulk's mean volume for an atom. The excess energy is at 0 K, over as much of the bulk crystal as its atoms make, with the rest as Au metal. That is a lower bound, as the conductor may form a richer compound before it can stand beside that element. 1 fΩ m² is 10⁻¹⁵ Ω m², and one quantum is 77.5 µS.", "structure_found_by": "Of the round cuts of about this diameter through the crystal, we took the one that breaks the fewest bonds for its girth and keeps near the formula, by a count of bonds and not by DFT. It keeps r²SCAN's bulk lattice along its axis, in the shortest repeat. PBEsol relaxed all its atoms, both as cut and from a shaken start with no symmetry. The shaken one ended no lower, to within 8 meV, so r²SCAN then relaxed the other. Longer repeats and other packings weren't searched, so it needn't be the lowest form, and a real wire might reconstruct or break up. r²SCAN's relaxation has 0.1 eV of smearing, and k-points that span 80 Å or more. With those it also tried a start with parallel moments and one with mixed signs. No moment of 0.1 μB stayed that lowers the cell by 3 meV, so the final runs start with no spin. r²SCAN was also searched again with its final run's settings, from parallel and mixed moments, and the lowest settled state is taken if it's over 3 meV lower, in that method alone and with no further relaxation.", "tests": "Our sums gave free electrons' exact conductance within 1% in one, two and three dimensions, but they can miscount at a node or a small gap, usually upwards, unless the mesh there is very fine. Several metals' bulk conductances are within about 1% of those that a second code, our DFT code, gave by another method, and CoSi's and CuAl2's within 3%. A finer mesh moved most tested bulks' by at most about 1%. In six wires, of Cu, Ru, Mo, NiAl, CoSi and NbAs, a cutoff of 600 eV, 5 Å more vacuum or denser k-points in the self-consistent run moved r²SCAN's conductance by at most 1.3%, its excess energy by 0.2% and its work function by 0.09 eV (2%). Two other settings matter more. ", "lab_check": "The conductance hasn't been checked against measurements. The work functions missed our check, on 24 clean faces of ten elements, in films of 1.5 nm or more, against Derry, Kern and Worth's recommended values (as arXiv:1902.07811 quotes them). On average r²SCAN's were 0.28 eV (5.9%) off, PBEsol's 0.20 eV (4.2%) and RPBE's 0.41 eV (8.7%), mostly too low, where our mark was 5%. Their changes between faces were 38 to 43% off, against a mark of 35%, though about 89% had the right sign.", "results": {"r²SCAN": {"ballistic_conductance_along": {"[110]": {"in_quanta_of_2e2_over_h": 9.04, "per_area_of_the_cross_section_per_fOhm_m2": 0.66, "the_bulk's_per_fOhm_m2": 0.712, "over_the_bulk's": 0.926, "quanta_with_the_chemical_potential_shifted_by_eV": {"-0.2": 8.65, "-0.1": 8.96, "+0.1": 8.96, "+0.2": 8.32}, "conductivity_over_the_bulk's_if_all_states_had_one_lifetime": 0.598}}, "density_of_states_at_the_chemical_potential_per_eV_and_atom_of_the_conductor": 0.48, "the_bulk's_density_of_states": 0.292, "work_function_eV": 4.29, "excess_energy_eV_per_atom": 0.486, "excess_energy_per_nominal_surface_J_m2": 1.25}, "PBEsol": {"lengths_scaled_by": 0.9993, "ballistic_conductance_along": {"[110]": {"in_quanta_of_2e2_over_h": 8.93, "per_area_of_the_cross_section_per_fOhm_m2": 0.653, "the_bulk's_per_fOhm_m2": 0.717, "over_the_bulk's": 0.91, "quanta_with_the_chemical_potential_shifted_by_eV": {"-0.2": 9.21, "-0.1": 8.88, "+0.1": 8.96, "+0.2": 8.7}, "conductivity_over_the_bulk's_if_all_states_had_one_lifetime": 0.599}}, "density_of_states_at_the_chemical_potential_per_eV_and_atom_of_the_conductor": 0.468, "the_bulk's_density_of_states": 0.302, "work_function_eV": 4.31, "excess_energy_eV_per_atom": 0.49, "excess_energy_per_nominal_surface_J_m2": 1.27}, "RPBE": {"lengths_scaled_by": 1.015, "ballistic_conductance_along": {"[110]": {"in_quanta_of_2e2_over_h": 8.7, "per_area_of_the_cross_section_per_fOhm_m2": 0.616, "the_bulk's_per_fOhm_m2": 0.698, "over_the_bulk's": 0.882, "quanta_with_the_chemical_potential_shifted_by_eV": {"-0.2": 10.5, "-0.1": 8.68, "+0.1": 8.96, "+0.2": 8.84}, "conductivity_over_the_bulk's_if_all_states_had_one_lifetime": 0.596}}, "density_of_states_at_the_chemical_potential_per_eV_and_atom_of_the_conductor": 0.447, "the_bulk's_density_of_states": 0.309, "work_function_eV": 4.15, "excess_energy_eV_per_atom": 0.369, "excess_energy_per_nominal_surface_J_m2": 0.92}, "PBEsol+SOC": {"lengths_scaled_by": 0.9993, "ballistic_conductance_along": {"[110]": {"in_quanta_of_2e2_over_h": 5.43, "per_area_of_the_cross_section_per_fOhm_m2": 0.397, "the_bulk's_per_fOhm_m2": 0.666, "over_the_bulk's": 0.596, "quanta_with_the_chemical_potential_shifted_by_eV": {"-0.2": 6.05, "-0.1": 5.54, "+0.1": 7.87, "+0.2": 6.68}, "conductivity_over_the_bulk's_if_all_states_had_one_lifetime": 0.282}}, "density_of_states_at_the_chemical_potential_per_eV_and_atom_of_the_conductor": 0.397, "the_bulk's_density_of_states": 0.302}}, "agreement_on_the_conductance_per_area": {"[110]": {"range_across_methods_as_percent_of_their_mean": 45, "it_is": "below the bulk's in every method"}}, "inside_the_wire": {"about": "In r²SCAN. The shares of the conductance along [110] weigh each state by its projections on the atoms' spheres, which favour d orbitals.", "a_bond_joins_atoms_of_the_ideal_cut_within_A": 3.12, "percent_of_the_bulk's_bonds_lost": 22, "mean_change_in_a_bond's_length_percent": -1.2, "widest_distance_across_between_nuclei_A": 11.5, "percent_of_atoms_that_lost_a_bond": 72, "percent_of_the_conductance_on_those": 82}, "structure_in_r²SCAN": {"repeat_A": [[4.2457, 0.0, 0.0]], "currents'_directions": {"[110]": [1.0, 0.0, 0.0]}, "atoms_A": [["Au", 0.0, 5.75, 9.959], ["Al", 2.123, 6.99, 10.836], ["Al", 2.123, 4.51, 9.082], ["Al", 0.0, 3.288, 10.829], ["Al", 0.0, 5.749, 7.348], ["Al", 0.0, 5.751, 12.571], ["Al", 0.0, 8.212, 9.089], ["Au", 2.123, 6.964, 13.458], ["Au", 2.123, 4.536, 6.461], ["Au", 2.123, 9.453, 9.938], ["Au", 2.123, 2.047, 9.981], ["Au", 0.0, 3.319, 13.398], ["Au", 0.0, 8.181, 6.521], ["Al", 2.123, 4.528, 14.19], ["Al", 2.123, 2.123, 7.394], ["Al", 2.123, 9.377, 12.524], ["Al", 2.123, 9.331, 7.396], ["Al", 2.123, 2.169, 12.522], ["Al", 2.123, 6.972, 5.728], ["Al", 0.0, 8.09, 14.23], ["Al", 0.0, 3.41, 5.688], ["Al", 0.0, 10.557, 10.744], ["Al", 0.0, 0.943, 9.175], ["Au", 0.0, 10.436, 13.273], ["Au", 0.0, 1.064, 6.645]]}, "run_times": ["r²SCAN relaxation of a bulk crystal, in VASP, 4 runs (1 to 3 atoms): 11 to 55 s each on 16 vCPUs (AMD EPYC, Intel Xeon).", "r²SCAN bands of a bulk crystal, in VASP (3 atoms): 250 s on 32 vCPUs (AMD EPYC).", "PBEsol relaxation of a bulk crystal, in VASP, 4 runs (1 to 3 atoms): 5 to 22 s each on 16 vCPUs (AMD EPYC, Intel Xeon).", "PBEsol bands of a bulk crystal, in VASP (3 atoms): 193 s on 32 vCPUs (AMD EPYC).", "RPBE relaxation of a bulk crystal, in VASP, 4 runs (1 to 3 atoms): 8 to 20 s each on 16 vCPUs (AMD EPYC, Intel Xeon).", "RPBE bands of a bulk crystal, in VASP (3 atoms): 157 s on 32 vCPUs (AMD EPYC).", "PBEsol bands with spin–orbit coupling of a bulk crystal, in VASP (3 atoms): 761 s on 32 vCPUs (Intel Xeon).", "PBEsol relaxation of a wire, in VASP, 2 runs (25 atoms): 417 to 462 s each on 32 vCPUs (AMD EPYC).", "r²SCAN relaxation of a wire, in VASP (25 atoms): 462 s on 32 vCPUs (Intel Xeon).", "r²SCAN single point of a wire, in VASP, 4 runs (25 atoms): 663 to 2,331 s each on 32 vCPUs (AMD EPYC, Intel Xeon).", "r²SCAN bands of a wire, in VASP (25 atoms): 1,093 s on 32 vCPUs (Intel Xeon).", "r²SCAN single point of a bulk crystal, in VASP, 2 runs (1 to 3 atoms): 37 to 100 s each on 16 vCPUs (AMD EPYC, Intel Xeon).", "PBEsol bands of a wire, in VASP (25 atoms): 906 s on 32 vCPUs (AMD EPYC).", "PBEsol single point of a bulk crystal, in VASP, 2 runs (1 to 3 atoms): 8 to 35 s each on 16 vCPUs (AMD EPYC, Intel Xeon).", "RPBE bands of a wire, in VASP (25 atoms): 733 s on 32 vCPUs (Intel Xeon).", "RPBE single point of a bulk crystal, in VASP, 2 runs (1 to 3 atoms): 7 to 45 s each on 16 vCPUs (Intel Xeon).", "PBEsol bands with spin–orbit coupling of a wire, in VASP (25 atoms): 2,109 s on 32 vCPUs (AMD EPYC)."]}